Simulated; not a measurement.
{"formula": "PbRhIO6", "space_group": "P312", "property": "spin–orbit splittings at the band edges", "method": {"name": "r²SCAN with spin–orbit coupling", "program": "dft", "known_error": "In our tests on 11 semiconductors with no atom heavier than tellurium, r²SCAN's split-off energies were typically 5% under the measured ones (in Carrier and Wei, arXiv:cond-mat/0403409), while its gaps are usually too narrow, and its spin splittings have had only one test against measurement (Sakano et al., arXiv:1205.3005)."}, "notes": ["The bands, and so the gap, were made self-consistent with spin–orbit coupling, with no atom moved.", "Coordinates of k are in the reciprocal axes of the conventional cell.", "The remaining notes are on the crystal's structure and ground state.", "In our tests on compounds of Rh, Ir, Pd, Pt or Au with oxygen or a halogen, the gap in r²SCAN was typically 30 to 50% narrower than HSE06's, which may itself be too wide.", "With spin–orbit coupling a gap in r²SCAN is usually too narrow, so it needn't be nearer the real one than the gap without."], "values": {"r²SCAN_gap_without_the_coupling_eV": 1.28, "r²SCAN_gap_with_the_coupling_eV": 0.97, "valence_top_at": "near k = (0.33, 0.33, 0.12)", "conduction_bottom_at": "near k = (0.67, −0.33, 0.29)", "valence_spin_splitting_meV": 170, "conduction_spin_splitting_meV": 380}, "structure": {"cell": {"a": 5.224, "c": 5.411}, "sites": [["Pb", "1a", 0, 0, 0], ["Rh", "1d", "1/3", "2/3", 0.5], ["I", "1f", "2/3", "1/3", 0.5], ["O", "6l", 0.3778, 0.0153, 0.6987]], "relaxed_in": "r²SCAN", "starting_structure": "a calculated one from the Alexandria database"}, "ground_state": {"method": "r²SCAN", "program": "dft", "energy_above_hull_meV_per_atom": 35, "magnetic_order": "none"}, "notes_on_the_results": {"notes": ["Without the coupling, neither edge is a threefold level that lies clear of the other bands, so no split-off energy is given.", "Spins at the valence edge: the band's two branches lie 171 meV apart, with their spins along [0 0 1]. The edge is a valley away from the k-points at which time reversal makes them meet, so it has no linear coefficient. Of such points the band comes nearest to the edge at M, 199 meV lower, near which its branches part by 2αk, with α of 0.68 eV Å roughly along [0 2 3] and 0.08 across it.", "Spins at the conduction edge: the band's two branches lie 376 meV apart, with their spins along [0 0 1]. The edge is a valley away from the k-points at which time reversal makes them meet, so it has no linear coefficient."]}, "run_times": {"this_property": ["r²SCAN+SOC single point with band energies (9 atoms, 81 k-points, with a search for the band edges over many further k-points): 16 s on 16 vCPUs (Intel Xeon)."]}}